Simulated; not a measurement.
{"formula": "Bi25GaO39", "space_group": "P1", "property": "point defect", "of": {"defect": "interstitial H"}, "method": {"name": "r²SCAN supercell at one k-point, searched from several starting structures in PBEsol, corrected for its size, and set against HSE06's band edges", "program": "VASP 6.6.1, with our DFT code for the band edges and the permittivity, and pydefect 0.10.1 for the correction", "known_error": "Hydrogen's levels were 0.07 eV from measured ones on average in eight semiconductors, though in wide gaps it came out deep where a shallow state is also seen; formation energies were 0.5 eV off for Schottky and Frenkel pairs, nearly all in halides, and a like calculation of neutral oxygen vacancies was 0.8 eV off."}, "notes": ["Charges from +1 to −1 were calculated, in a supercell of 130 atoms whose images lie 10.2 Å apart. There, at one mean-value k-point, away from Γ, VASP relaxed ten defect structures with PBEsol, and then, with r²SCAN, the best at each charge that the defect held. A relaxation stops, often at its first step in the second functional, once it is predicted to gain under 4 meV more in the first or 8 meV in the second, and that gain is counted. One that runs out of steps may have up to 50 meV left. The size correction (after Kumagai and Oba) uses a static permittivity of 38 to 48 by axis.", "But for a few atoms, the crystal's cell is nearly 2 copies of a smaller one. The smaller cell's bands and phonon branches are folded into this one's zone, so a gap may be direct, or a state or mode lie at Γ, only by that folding.", "Only its likeliest places were calculated, so a lower one may have been missed. Only the nearest neighbours are listed, so longer bonds may be left out. In such a compound of Bi, HSE06's gap may be too wide as well as too narrow, and the levels' depths err with it. The edges' error also passes into the formation energies of charged states, and of those with a shallow or localised carrier.", "The remaining notes are on the crystal's structure and ground state.", "With spin–orbit coupling a gap in r²SCAN is usually too narrow, so it needn't be nearer the real one than the gap without."], "caution": "The crystal's structure or ground state is in some doubt; see the notes after the results.", "structure": {"cell": {"a": 8.879, "b": 8.917, "c": 14.404, "alpha": 90.49, "beta": 90.35, "gamma": 109.78}, "sites": [["Bi", "1a", 0, 0, 0], ["Bi", "1a", -0.0093, 0.3274, 0.5182], ["Bi", "1a", 0.0312, 0.6745, 0.6737], ["Bi", "1a", 0.094, 0.6238, 0.9245], ["Bi", "1a", 0.1637, 0.8296, 0.1884], ["Bi", "1a", 0.2048, 0.1954, 0.3286], ["Bi", "1a", 0.2458, 0.0747, 0.5759], ["Bi", "1a", 0.2575, 0.734, 0.435], ["Bi", "1a", 0.2844, 0.4213, 0.7579], ["Bi", "1a", 0.3459, 0.0473, 0.8391], ["Bi", "1a", 0.3502, 0.3806, 0.0089], ["Bi", "1a", 0.4443, 0.594, 0.237], ["Bi", "1a", 0.4908, 0.8289, 0.6709], ["Bi", "1a", 0.4948, 0.4823, 0.5016], ["Bi", "1a", 0.5032, 0.8379, 0.0175], ["Bi", "1a", 0.5411, 0.1866, 0.167], ["Bi", "1a", 0.593, 0.1214, 0.4161], ["Bi", "1a", 0.6543, 0.3284, 0.6891], ["Bi", "1a", 0.7102, 0.6765, 0.8521], ["Bi", "1a", 0.7547, 0.257, 0.9379], ["Bi", "1a", 0.7982, 0.9295, 0.247], ["Bi", "1a", 0.8206, 0.867, 0.5095], ["Bi", "1a", 0.8438, 0.5477, 0.3373], ["Bi", "1a", 0.9154, 0.0828, 0.7451], ["Bi", "1a", 0.9961, 0.3606, 0.1574], ["Ga", "1a", 0.7668, 0.6047, 0.0902], ["O", "1a", 0.0086, 0.1058, 0.2107], ["O", "1a", 0.0166, 0.6088, 0.4567], ["O", "1a", 0.09, 0.3192, 0.0326], ["O", "1a", 0.1558, 1.0021, 0.7067], ["O", "1a", 0.1846, 0.6669, 0.7815], ["O", "1a", 0.1971, 0.1494, 0.9042], ["O", "1a", 0.211, 0.6635, 0.2725], ["O", "1a", 0.2583, 0.7239, 0.5929], ["O", "1a", 0.2652, 0.8326, 0.9738], ["O", "1a", 0.274, 0.3154, 0.5927], ["O", "1a", 0.2945, 0.357, 0.2209], ["O", "1a", 0.3094, 0.035, 0.2794], ["O", "1a", 0.3195, 0.5284, 0.4202], ["O", "1a", 0.3334, 0.5278, 0.9015], ["O", "1a", 0.3853, 0.6059, 0.0924], ["O", "1a", 0.4484, 0.2858, 0.4044], ["O", "1a", 0.4572, 0.2952, 0.7886], ["O", "1a", 0.4773, 0.9274, 0.148], ["O", "1a", 0.4813, 0.0995, 0.604], ["O", "1a", 0.4893, 0.5909, 0.7082], ["O", "1a", 0.52, 0.1123, 0.9623], ["O", "1a", 0.5749, 0.8025, 0.537], ["O", "1a", 0.652, 0.5077, 0.1947], ["O", "1a", 0.6656, 0.5053, 0.9823], ["O", "1a", 0.6897, 0.6434, 0.404], ["O", "1a", 0.688, 0.1842, 0.2799], ["O", "1a", 0.7022, 0.1613, 0.7723], ["O", "1a", 0.7578, 0.3299, 0.4711], ["O", "1a", 0.7689, 0.2241, 0.0926], ["O", "1a", 0.7829, 0.819, 0.0941], ["O", "1a", 0.7695, 0.8501, 0.7222], ["O", "1a", 0.8127, 0.5292, 0.7844], ["O", "1a", 0.8247, 0.0418, 0.919], ["O", "1a", 0.8202, 0.0214, 0.4028], ["O", "1a", 0.8837, 0.0989, 0.5922], ["O", "1a", 0.9582, 0.7959, 0.2854], ["O", "1a", 0.9575, 0.7942, 0.9038], ["O", "1a", 0.9662, 0.4203, 0.6475], ["O", "1a", 0.972, 0.5912, 0.0987]], "relaxed_in": "r²SCAN", "starting_structure": "a calculated one from the Materials Project"}, "values": {"host_band_gap_eV": 3.42, "stable_charges": [1, -1], "transition_levels": [{"charges": "+1/-1", "above_valence_band_eV": 2.68, "below_conduction_band_eV": 0.74}], "formation_energy_with_fermi_level_at_valence_band_top_eV": {"+1": -1.38, "-1": 3.99}, "formation_energy_with_fermi_level_in_mid_gap_eV": 0.33, "growth_for_these_energies": {"favours_the_defect": "most", "chemical_potentials_from_elements_at_0_K_eV": {"H": -0.71}, "in_equilibrium_with": ["H₂ gas at 1000 K and 1 bar"]}}, "ground_state": {"method": "r²SCAN", "program": "our DFT code", "energy_above_hull_meV_per_atom": 3, "magnetic_order": "none"}, "notes_on_the_results": {"notes": ["Aligned by the mean electrostatic potential, HSE06's valence-band top lies 0.49 eV below r²SCAN's, and its conduction-band bottom 0.19 eV above r²SCAN's, whose gap is 2.74 eV with the supercell's settings. These values leave out spin–orbit coupling, which narrows the ground state's gap by 0.26 eV. Unless it is said below, a deep level stays put while those edges move, so its depth changes by that edge's shift.", "The level (+1/−1) takes more than one electron at once (negative U), and there the charge 0 lies 0.73 eV higher by a hydrogen-like estimate.", "At a charge of +1, it has 1 O at 0.98 Å. At a charge of −1, it has 4 Bi at 2.36 to 2.63 Å and 2 O at 2.78 to 2.84 Å.", "H₂ is taken as no richer than at 1000 K and 1 bar, and all else is at 0 K. Steam and hydrogen's other gaseous compounds are counted only as solids at 0 K, so in a crystal that hydrogen reduces easily the true formation energy is higher. With the Fermi level less than 1.38 eV above the valence-band top its energy is below zero, so it would form until it had pushed the Fermi level back.", "The remaining notes are on the crystal's structure and ground state.", "The ground state's band edges weren't searched for again with spin–orbit coupling, so its gap with that may be too wide.", "Without spin–orbit coupling, a wide gap in r²SCAN of an oxide of Bi is typically within about 10% of the measured edge of absorption."]}, "run_times": {"this_property": ["Our DFT code, r²SCAN single point (65 atoms, 12 k-points): 31 s on 16 vCPUs (AMD EPYC).", "Our DFT code, HSE06 single point with band energies (65 atoms, 6 k-points, bands at 1 k-point): 9.2 min on 32 vCPUs (AMD EPYC).", "Our DFT code, r²SCAN single point with band energies (65 atoms, 18 k-points, bands at 4 k-points): 32 s on 16 vCPUs (AMD EPYC).", "Our DFT code, r²SCAN DFPT Γ-point phonons, permittivity and Born charges with their ground state (65 atoms, 18 k-points, further k-points of its own for the field's response): 2.3 h on 16 vCPUs (AMD EPYC).", "pydefect, finite-size charge corrections, 10 runs: 2 to 4 s each on 4 vCPUs, summing to 26 s.", "Its runs, timed or not, include those on the perfect crystal, and any on an element, but not those behind its hull of competing phases."]}}